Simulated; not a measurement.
{"formula": "Eu2Fe2Ge2C", "space_group": "C2/m", "property": "orbital make-up of the electronic states", "method": {"name": "r²SCAN, with Löwdin's projections of the states", "program": "our DFT code", "known_error": "In our tests on 61 crystals, our DFT code and VASP agreed within 0.05 eV on a centre and 1 point on a share nine times in ten, but another choice of orbitals often changes a share by 10 to 60% of itself, and typically moves a centre by 0.1 eV, or by 0.3 for an early metal's d and 0.7 for a metal's p."}, "notes": ["Our DFT code projects the states on free atoms' orbitals, made orthogonal by Löwdin's method, and our own script averages over energy, so counts and shares are approximate.", "A shell's centre is the mean energy of the middle 80% of its filled states, over all its element's atoms, and its marks are the means around their 10% and 90% points. Its count includes its share of the bonds, so a formally empty shell has one too.", "Energies are from the Fermi level, and states are counted down to −12 eV, or −17 for Eu 5d, Ge 4s, Ge 4p and C 2p. A shell may have gaps between its marks, so its centre is a mean and needn't be a level. Weight in a distant band can pull a mark far out, and the centre too.", "Densities of states are of both spins, and are converged to about 5%, except beside narrow peaks and in dips. Those at the Fermi level are averaged over about 0.1 eV, so beside a steep edge they take in its tail.", "The rest of the states lies in shells that aren't named, such as most elements' outer s, or in no orbital, as between the atoms. Most metals' empty p shells aren't projected on, so their neighbours' counts and shares take in part of that weight.", "The d shell of Eu is wide enough to take in part of the neighbours' states, so its weight in the filled states and at the Fermi level can be too high.", "These states are calculated without spin–orbit coupling, which would split Eu 4f.", "The remaining notes are on the crystal's structure and ground state.", "r²SCAN puts Eu's filled 4f levels too high, which narrows the gap of a compound of divalent Eu or closes it, and its volume can be 5% too small. It also binds trivalent Eu too weakly, by about 0.6 eV for each Eu atom beyond its usual error, in our test against measurement. r²SCAN puts the magnetic metals Cr, Fe and Co too low in energy beside many of their compounds, so one that has been made can seem unstable, most of all where that element is among its competing phases.", "r²SCAN can give a metal moments that are too large, or that the real one lacks, and can choose the wrong order."], "caution": "The crystal's structure or ground state is in some doubt; see the notes after the results.", "values": {"filled_shells": {"Eu 5d": {"electrons_per_atom": 1.8, "centre_eV": null, "lower_mark_eV": null, "upper_mark_eV": -0.6}, "Eu 4f": {"electrons_per_atom": 6.7, "centre_eV": -0.35, "lower_mark_eV": -0.6, "upper_mark_eV": -0.2}, "Fe 3d": {"electrons_per_atom": 6.7, "centre_eV": -2.64, "lower_mark_eV": -4.3, "upper_mark_eV": -0.7}, "Ge 4s": {"electrons_per_atom": 1.4, "centre_eV": -8.78, "lower_mark_eV": -9.6, "upper_mark_eV": -5.6}, "Ge 4p": {"electrons_per_atom": 3.0, "centre_eV": -2.64, "lower_mark_eV": -4.5, "upper_mark_eV": -0.9}, "C 2p": {"electrons_per_atom": 3.2, "centre_eV": -3.28, "lower_mark_eV": -4.7, "upper_mark_eV": -1.3}}, "states_at_the_fermi_level_per_eV_per_atom": 0.76, "mean_states_per_eV_per_atom_in_ranges_from_the_fermi_level": {"−1.5 to 0 eV": 1.85, "−0.3 to 0 eV": 2.55, "0 to 0.3 eV": 0.58, "0 to 1.5 eV": 0.56}, "shares_at_the_fermi_level_percent": {"Eu 4f": 43, "Fe 3d": 31, "Eu 5d": 12, "Ge 4p": 8, "C 2p": 2, "Ge 4s": 1, "the rest": 3}, "states_at_the_fermi_level_per_eV_per_atom_of_its_element": {"Eu 5d": 0.31, "Eu 4f": 1.15, "Fe 3d": 0.82, "Ge 4s": 0.021, "Ge 4p": 0.21, "C 2p": 0.13}}, "structure": {"cell": {"a": 11.103, "b": 4.121, "c": 7.15, "beta": 129.24}, "sites": [["Eu", "4i", 0.4405, 0, 0.7056], ["Fe", "4i", 0.1918, 0, 0.0866], ["Ge", "4i", 0.1706, 0, 0.7282], ["C", "2a", 0, 0, 0]], "relaxed_in": "r²SCAN", "starting_structure": "a calculated one from the Open Quantum Materials Database"}, "ground_state": {"method": "r²SCAN", "program": "our DFT code", "energy_above_hull_meV_per_atom": 84, "magnetic_order": "ferrimagnetic", "kind_of_order_is_decided_in_this_method": false}, "notes_on_the_results": {"notes": ["Part of Eu 5d lies far down, among the s bands, which pull its lower mark down to −9.5 eV, and can pull its centre too, which comes out at −3.33 eV, so neither is given as a value.", "Within 1.5 eV of the Fermi level the density of states, per eV and atom and averaged over about 0.1 eV, is highest (6.10) at −0.35 eV. It stays above half of that from −0.53 to −0.18 eV. Within 1.5 eV of the Fermi level it is lowest (0.42) at +0.30 eV.", "The remaining notes are on the crystal's structure and ground state.", "The magnetic order is undecided, since the lowest states are too close to rank with confidence.", "In its magnetic order, a distortion shifts atoms by up to 0.02 Å, which is averaged out in the structure that is given."]}, "run_times": {"this_property": ["Our DFT code, r²SCAN single point with density of states (7 atoms, 10×10×10 k-mesh, 18×18×18 k-mesh for the density of states, spin-polarised): 8.4 min on 16 vCPUs (Intel Xeon)."]}}